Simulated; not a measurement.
{"formula": "Na5OI2Br", "space_group": "Immm", "property": "refractive index and optical absorption", "method": {"name": "r²SCAN+rVV10 by independent particles, moved to HSE06's gap, without excitons, local fields, phonons or spin–orbit coupling", "program": "dft", "known_error": "In our tests on 54 crystals with direct gaps over 1.2 eV, it missed the refractive index measured below the gap by 3% on average, while Abbe numbers were about a quarter too high, and absorption near the edge was often only half the measured."}, "notes": ["If p, d or f levels of I form a band edge, spin–orbit coupling mixes them, which can brighten a weak or forbidden transition, though not one that parity forbids, and can shrink the spread between polarisations.", "The onsets share the error of HSE06's gap. In our tests on 150 semiconductors to which it gave 1 to 4 eV, HSE06 missed the measured gap by 0.3 eV on average, and was up to about 1 eV too narrow in ionic ones.", "The remaining notes are on the crystal's structure and ground state.", "The gap in r²SCAN+rVV10 is typically 20 to 30% too narrow, by our tests."], "caution": "Some of these results are doubtful; see the notes after them.", "values": {"refractive_index_at_long_wavelengths": 1.76, "electronic_permittivity": 3.08, "refractive_index_at_589_nm": 1.8, "refractive_index_at_589_nm_by_polarisation": {"along a": 1.79, "along b": 1.8, "along c": 1.8}, "birefringence_at_long_wavelengths": 0.014, "birefringence_at_589_nm": 0.015, "abbe_number": 25, "onset_of_direct_absorption_at_1_per_μm_eV": 3.66, "onset_above_band_gap_eV": 0.11, "onset_of_direct_absorption_at_10_per_μm_eV": 5.57, "direct_absorption_at_589_nm_per_μm": 0, "efficiency_of_an_ideal_solar_cell_0.5_μm_thick_by_direct_absorption_percent": 0.7}, "structure": {"cell": {"a": 4.498, "b": 6.951, "c": 14.606}, "sites": [["Na", "2a", 0, 0, 0], ["Na", "8l", 0, 0.2698, 0.39], ["O", "2b", 0, 0.5, 0.5], ["I", "4i", 0, 0, 0.2194], ["Br", "2d", 0.5, 0, 0.5]], "relaxed_in": "r²SCAN+rVV10", "starting_structure": "a calculated one from the Alexandria database"}, "ground_state": {"method": "r²SCAN+rVV10", "program": "dft", "energy_above_hull_meV_per_atom": 51, "magnetic_order": "none"}, "notes_on_the_results": {"notes": ["Every transition is moved up by 0.77 eV, which makes the least direct gap 3.55 eV, as in HSE06. That is also its band gap.", "The transition across r²SCAN+rVV10's least direct gap, at Γ, is weak: its Kane energy 2|p|²/m is 0.72 eV, as a mean over polarisations (2.2 along a, 0.00 along b and 0.00 along c). The first transition at that point whose mean Kane energy is 1 eV or more lies 0.87 eV higher.", "Some polarisation reaches 1 per μm at 3.58 eV, and at 3.83 eV all of them do, a spread of 0.24 eV. By axis, it is first reached at 3.58 eV along a, 3.83 eV along b and 3.66 eV along c.", "Up to 11 eV, the mean ε₂, smoothed by 0.1 eV, has a peak of 6.5 at 8.4 eV.", "Spin–orbit coupling, which is left out, narrows the least direct gap by 0.08 eV, and may move the onsets by as much."]}, "run_times": {"this_property": ["HSE06 single point with band energies (9 atoms, 48 k-points, bands at 2 k-points): 8 s on 16 vCPUs (AMD EPYC).", "r²SCAN+rVV10 single point with independent-particle optics (9 atoms, 64 k-points, 32-point k-mesh for the optics, 88 bands, k·p interpolation between the k-points): 29 s on 4 vCPUs (AMD EPYC).", "r²SCAN+rVV10 single point with independent-particle optics (9 atoms, 64 k-points, 1 k-point for the optics, 19 empty bands): 16 s on 4 vCPUs (AMD EPYC).", "Together these used 5.1 vCPU-minutes."]}}